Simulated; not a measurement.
{"formula": "C7H7NO5U", "space_group": "P-1", "property": "spin–orbit splittings at the band edges", "method": {"name": "r²SCAN with spin–orbit coupling", "program": "dft", "known_error": "In our tests on 11 semiconductors with no atom heavier than tellurium, r²SCAN's split-off energies were typically 5% under the measured ones (in Carrier and Wei, arXiv:cond-mat/0403409), while its gaps are usually too narrow, and its spin splittings have had only one test against measurement (Sakano et al., arXiv:1205.3005)."}, "notes": ["The bands, and so the gap, were made self-consistent with spin–orbit coupling, with no atom moved.", "The crystal has an inversion, which with time reversal keeps every level twofold, so no band's spins are split.", "The remaining notes are on the crystal's structure and ground state.", "The gap in r²SCAN+rVV10 is typically 20 to 30% too narrow, by our tests.", "With spin–orbit coupling a gap in r²SCAN+rVV10 is usually too narrow, so it needn't be nearer the real one than the gap without."], "structure": {"cell": {"a": 6.4, "b": 8.098, "c": 8.912, "alpha": 90.05, "beta": 96.66, "gamma": 110.37}, "sites": [["N", "2i", 0.0812, 0.4836, 0.2468], ["H", "2i", 0.0506, 0.289, 0.9159], ["H", "2i", 0.092, 0.0725, 0.2552], ["H", "2i", 0.208, 0.0838, 0.5256], ["H", "2i", 0.2851, 0.9898, 0.8982], ["H", "2i", 0.3117, 0.3789, 0.348], ["H", "2i", 0.3345, 0.4311, 0.9579], ["H", "2i", 0.4111, 0.7377, 0.9612], ["U", "2i", 0.3172, 0.7866, 0.3849], ["C", "2i", 0.0258, 0.1763, 0.2284], ["C", "2i", 0.1169, 0.5484, 0.8389], ["C", "2i", 0.1505, 0.3478, 0.2794], ["C", "2i", 0.1809, 0.8573, 0.8576], ["C", "2i", 0.188, 0.3937, 0.873], ["C", "2i", 0.2388, 0.3181, 0.7316], ["C", "2i", 0.2528, 0.7175, 0.8921], ["O", "2i", 0.0817, 0.2538, 0.6252], ["O", "2i", 0.3053, 0.9034, 0.216], ["O", "2i", 0.3173, 0.0252, 0.5292], ["O", "2i", 0.3217, 0.6555, 0.5449], ["O", "2i", 0.4358, 0.3212, 0.7294]], "relaxed_in": "r²SCAN+rVV10", "starting_structure": "a measured one from the Crystallography Open Database"}, "values": {"r²SCAN_gap_without_the_coupling_eV": 2.31, "r²SCAN_gap_with_the_coupling_eV": 1.99, "valence_top_at": "Γ", "conduction_bottom_at": "Γ", "valence_spin_splitting_meV": 0, "valence_spin_splitting_coefficient_α_eV_Å": 0, "conduction_spin_splitting_meV": 0, "conduction_spin_splitting_coefficient_α_eV_Å": 0}, "ground_state": {"method": "r²SCAN+rVV10", "program": "dft", "energy_above_hull_meV_per_atom": 173, "magnetic_order": "none"}, "notes_on_the_results": {"notes": ["Without the coupling, neither edge is a threefold level that lies clear of the other bands, so no split-off energy is given."]}, "run_times": {"this_property": ["r²SCAN single point, 2 runs (42 atoms): 18 s (24 k-points) and 34 s (96 k-points) on 16 vCPUs (AMD EPYC).", "r²SCAN single point with band energies, 2 runs (42 atoms, 24 k-points): 15 s (bands at 29 k-points) and 24 s (bands at 116 k-points) on 16 vCPUs (AMD EPYC).", "r²SCAN+SOC single point with band energies (42 atoms, 24 k-points, with a search for the band edges over many further k-points): 25 min on 16 vCPUs (AMD EPYC).", "Together these used 7.1 vCPU-hours."]}}